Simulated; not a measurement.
{"formula": "Rb2Tl3I5", "space_group": "C2/m", "property": "electric field gradients and quadrupole couplings", "method": {"name": "r²SCAN+rVV10", "program": "dft", "known_error": "In our tests on 74 crystals, 83 quadrupole couplings of various elements lay typically 10% from the measured ones, and within 25% four times in five, though small ones can be far off."}, "notes": ["The gradients are for atoms at rest. Vzz is the tensor's principal value of largest size. A coupling is the size of eQVzz/h, for the isotope's tabulated quadrupole moment Q (Stone, IAEA, INDC(NDS)-0833, 2021). A site's number counts its element's sites in the structure's order.", "Spin–orbit coupling is left out, which can move the gradients at and beside Tl and I. In our tests it moved some heavy elements' by next to nothing, and Bi's in Bi₂Se₃ by over half.", "We haven't compared a gradient at Tl1 and Tl2 with measurement, so the known error doesn't cover it.", "The remaining notes are on the crystal's structure and ground state.", "Without spin–orbit coupling, the gap in r²SCAN+rVV10 of a halide of Tl or Pb is typically about 10% too narrow.", "With spin–orbit coupling a gap in r²SCAN+rVV10 is usually too narrow, so it needn't be nearer the real one than the gap without."], "structure": {"cell": {"a": 18.384, "b": 4.734, "c": 12.901, "beta": 126.88}, "sites": [["Rb", "4i", 0.1647, 0, 0.7645], ["Tl", "2a", 0, 0, 0], ["Tl", "4i", 0.3877, 0, 0.6328], ["I", "2d", 0, 0.5, 0.5], ["I", "4i", 0.2106, 0, 0.3013], ["I", "4i", 0.3968, 0, 0.0766]], "relaxed_in": "r²SCAN+rVV10", "starting_structure": "a calculated one from the Alexandria database"}, "values": {"sites": {"Rb": {"Vzz_1e21_V_per_m2": -0.34, "asymmetry": 0.73, "isotope": "87Rb", "quadrupole_coupling_size_MHz": 1.1, "highest_NQR_line_MHz": 0.598}, "Tl1": {"Vzz_1e21_V_per_m2": -3.6, "asymmetry": 0.3}, "Tl2": {"Vzz_1e21_V_per_m2": 9.42, "asymmetry": 0.73}, "I1": {"Vzz_1e21_V_per_m2": 9.57, "asymmetry": 0.55, "Vzz_axis": "towards a neighbouring Tl", "isotope": "127I", "quadrupole_coupling_size_MHz": 159, "highest_NQR_line_MHz": 45.3}, "I2": {"Vzz_1e21_V_per_m2": -2.84, "asymmetry": 0.32, "Vzz_axis": "along b", "isotope": "127I", "quadrupole_coupling_size_MHz": 47.2, "highest_NQR_line_MHz": 13.9}, "I3": {"Vzz_1e21_V_per_m2": 5.82, "asymmetry": 0.02, "Vzz_axis": "at 44° to its shortest bond (to Tl)", "isotope": "127I", "quadrupole_coupling_size_MHz": 96.8, "highest_NQR_line_MHz": 29.0}}}, "ground_state": {"method": "r²SCAN+rVV10", "program": "dft", "energy_above_hull_meV_per_atom": 48, "magnetic_order": "none"}, "notes_on_the_results": {"notes": ["By Löwdin's projections, I1's p orbital along the axis of Vzz holds 1.73 electrons, and the two across it 1.90 each on average; I2's p orbital along the axis of Vzz holds 1.81 electrons, and the two across it 1.77 each on average; I3's p orbital along the axis of Vzz holds 1.80 electrons, and the two across it 1.84 each on average. These counts move charge from anions to cations, so they compare only between sites with like neighbours, and to about 0.03 electron. In our tests an imbalance of under 0.2 electron followed the gradient poorly."]}, "run_times": {"this_property": ["r²SCAN+rVV10 single point with electric field gradients (10 atoms, 96 k-points): 20 s on 16 vCPUs (Intel Xeon).", "r²SCAN+rVV10 single point (10 atoms, 96 k-points): 18 s on 16 vCPUs (Intel Xeon).", "Together these used 10 vCPU-minutes."]}}